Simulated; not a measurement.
{"formula": "BaZnMnSe3", "space_group": "Cmcm", "property": "effective masses", "method": {"name": "r²SCAN+rVV10 without spin–orbit coupling or phonons, as the bare bands' conductivity masses, averaged over each edge's carriers at 300 K", "program": "The DFT code and BoltzTraP2 26.3.1", "known_error": "We have no test on magnets, whose masses depend strongly on the functional."}, "notes": ["A carrier's mass is the harmonic mean over directions.", "The distance to the next band is the least at one k-point, among the states within 0.1 eV of the edge.", "The moments are held in their order, which a real crystal may have lost at 300 K. Another order, even of nearly the same energy, can halve or double a heavy mass.", "The remaining notes are on the crystal's structure and ground state.", "Without a U, the gap in r²SCAN+rVV10 of a compound with moments on an open d shell can be several times too narrow.", "r²SCAN+rVV10 can choose the wrong magnetic order, or give one to a crystal that really has none."], "structure": {"cell": {"a": 4.112, "b": 13.949, "c": 10.289}, "sites": [["Ba", "4c", 0, 0.2488, 0.25], ["Zn", "4c", 0, 0.5322, 0.25], ["Mn", "4a", 0, 0, 0], ["Se", "4c", 0, 0.9322, 0.25], ["Se", "8f", 0, 0.371, 0.5547]], "relaxed_in": "r²SCAN+rVV10", "starting_structure": "a calculated one from the Open Quantum Materials Database"}, "values": {"electron_mass_mₑ": 0.57, "electron_masses_by_direction_mₑ": {"along a": 0.29, "along b": 0.91, "along c": 1.3}, "electron_density_of_states_mass_mₑ": 0.68, "effective_density_of_conduction_states_at_300_K_per_cm3": 1.4e+19, "distance_to_the_next_conduction_band_of_its_spin_eV": 0.25, "hole_mass_mₑ": 1.0, "hole_masses_by_direction_mₑ": {"along a": 0.41, "along b": 3.4, "along c": 5.0}, "hole_density_of_states_mass_mₑ": 1.6, "effective_density_of_valence_states_at_300_K_per_cm3": 5.2e+19, "distance_to_the_next_valence_band_of_its_spin_eV": 0.0}, "ground_state": {"method": "r²SCAN+rVV10", "program": "dft", "energy_above_hull_meV_per_atom": 48, "magnetic_order": "antiferromagnetic"}, "notes_on_the_results": {"notes": ["The magnetic cell is twice as large as the crystal's primitive cell. That folds the bands, so the next band can be the same one, brought from another wavevector."]}, "run_times": {"this_property": ["r²SCAN+rVV10 single point with band energies, 6 runs (24 atoms, 72 k-points, spin-polarised): from 34 s (bands at 24 k-points) to 3.8 min (bands at 320 k-points) on 16 vCPUs (AMD EPYC), summing to 13 min.", "BoltzTraP2, band interpolation and Boltzmann transport (24 atoms, 16 bands, 488 irreducible k-points): 13 s on 4 vCPUs (AMD EPYC).", "Together these used 3.5 vCPU-hours."]}}